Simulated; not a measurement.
{"material": "amorphous Mo₅₀Nb₃₂Ni₁₈", "nominal_atomic_percent": {"Mo": 50.0, "Nb": 32.0, "Ni": 18.0}, "how_its_cells_were_made": "The learned potential PET-MAD-S 1.6 cooled 6 melts of about 100 atoms (starting temperature 2000 to 2200 K) at 16 to 18 K/ps, with its pressure corrected to DFT's, to 45% of their starting temperature, and then to 300 K in a few ps. VASP, in r²SCAN at one k-point, without spin, then relaxed each glass's atoms and volume at 0 K. So fast a quench leaves more disorder than a real glass has, and the composition may really crystallise or unmix.", "cell": "Number 2 of 6. One cell's values scatter about the glass's.", "atoms_in_the_cell": {"Mo": 50, "Nb": 32, "Ni": 18}, "structure": {"method": "A learned potential's quench, relaxed in r²SCAN by VASP.", "cubic_cell_side_angstrom": 11.643, "positions_angstrom": {"Mo": [[3.56, 4.89, 9.48], [1.03, 6.26, 8.65], [10.17, 5.95, 8.25], [4.39, 8.67, 6.65], [3.7, 2.12, 10.27], [11.01, 8.52, 8.98], [5.47, 2.91, 2.74], [6.09, 9.78, 4.38], [5.51, 7.96, 1.76], [5.64, 1.43, 0.46], [5.87, 11.18, 10.14], [2.97, 9.26, 1.6], [4.39, 8.79, 10.97], [8.04, 11.25, 5.25], [6.1, 3.63, 9.41], [10.0, 10.62, 7.36], [1.46, 4.31, 4.46], [8.59, 10.46, 9.46], [1.62, 8.78, 10.33], [10.62, 0.34, 0.87], [6.17, 8.33, 8.91], [8.61, 7.5, 10.01], [4.53, 4.09, 0.21], [8.55, 2.45, 2.08], [2.8, 6.89, 3.14], [9.37, 9.07, 4.57], [7.58, 1.01, 7.84], [3.56, 9.46, 4.25], [6.64, 3.23, 6.82], [9.92, 4.69, 1.16], [0.12, 10.86, 9.85], [1.12, 8.93, 4.12], [2.75, 2.13, 3.78], [8.91, 3.3, 8.64], [11.03, 3.95, 10.06], [3.29, 7.46, 8.85], [7.67, 2.61, 4.59], [2.95, 2.05, 1.22], [0.55, 0.62, 7.19], [4.05, 0.17, 2.87], [6.77, 0.58, 2.98], [4.88, 7.05, 4.54], [0.83, 1.53, 11.15], [2.34, 0.14, 8.85], [8.08, 6.71, 0.88], [11.43, 3.31, 7.15], [7.14, 9.04, 11.41], [4.96, 1.02, 8.23], [2.87, 4.4, 2.24], [6.82, 5.15, 5.11]], "Nb": [[11.18, 7.94, 6.22], [11.07, 6.5, 11.13], [5.51, 5.52, 2.26], [2.54, 2.09, 6.32], [3.0, 6.61, 0.18], [2.37, 6.92, 5.96], [10.29, 1.28, 9.3], [1.62, 2.95, 8.83], [6.4, 10.41, 7.27], [5.0, 5.87, 7.37], [5.56, 10.46, 1.33], [1.6, 9.56, 7.21], [8.25, 9.7, 2.35], [1.2, 0.01, 2.55], [8.14, 0.14, 0.42], [0.11, 2.74, 1.98], [5.31, 1.11, 5.4], [9.79, 0.75, 3.35], [7.48, 7.3, 3.7], [4.19, 4.31, 4.97], [10.07, 9.22, 11.64], [7.23, 3.78, 0.32], [5.85, 6.3, 10.57], [9.67, 1.63, 6.17], [11.28, 10.85, 5.08], [10.33, 3.98, 4.12], [8.62, 8.41, 7.37], [7.62, 5.74, 7.99], [0.69, 7.93, 1.54], [10.01, 7.0, 2.76], [3.13, 11.31, 11.47], [1.57, 4.29, 11.4]], "Ni": [[11.58, 5.5, 6.16], [8.69, 5.07, 10.44], [3.77, 11.11, 6.59], [4.03, 10.02, 8.78], [4.21, 3.36, 7.6], [0.78, 10.26, 0.57], [9.12, 6.48, 5.59], [0.31, 1.85, 4.72], [7.94, 4.78, 2.8], [0.54, 5.38, 2.0], [7.55, 1.59, 10.21], [9.55, 2.51, 11.42], [6.67, 7.63, 6.22], [2.09, 11.49, 4.98], [9.07, 4.26, 6.3], [2.28, 4.65, 6.97], [10.84, 9.85, 2.51], [0.37, 6.55, 4.11]]}}, "density": {"method": "The volume that VASP's r²SCAN gave after the learned potential's quench.", "known_error": "Against 31 measured amorphous metals it was 3% high on average, and its root-mean-square error in a change was 9%.", "g_per_cm3": 9.29}, "resistivity": {"method": "Calculated by the Kubo–Greenwood formula, in r²SCAN without spin, by our plane-wave PAW DFT code, at 500 eV on a shifted 3×3×3 mesh. The formula's delta function is broadened to a half-width of 0.1 eV at 1/e of its height. The conductivity is averaged over the axes. The structure is VASP's relaxed one, with no thermal motion, so the temperature enters only by the Fermi function. Spin–orbit coupling, localisation beyond the cell, and a real sample's impurities, voids and surfaces are left out.", "known_error": "It narrowly missed our bar on 93 measured amorphous metals with under 40% of Mn, Fe and Co. It was about 10% low on average, and the root-mean-square error of the logarithm was 26% (32% among films), against 53% for one constant. By a split made afterwards, the 71 that are based on transition metals give 21% against 28%, with 83% of clearly different pairs in the right order, where our bar is 85%. All ten that measure over 300 µΩ cm came out at 0.4 to 0.7 of that. Only one of the 93 held nitrogen, and none was a boride or phosphide of an early transition metal.", "at_300_k_microohm_cm": 114.0, "at_other_broadenings_microohm_cm": {"0.05 eV": 115.0, "0.2 eV": 112.0, "0.4 eV": 108.0}, "notes_on_the_results": {"cautions": ["Among the checked alloys that were calculated at 100 to 200 µΩ cm, one constant did as well as this method (22%), so a small difference from another such alloy may not be real."]}}, "density_of_states": {"method": "Our sums over the same levels, in r²SCAN without spin, by our plane-wave PAW DFT code, each broadened by exp(−x²/s²) with s = 0.15 eV, and counting both spins.", "known_error": "It wasn't checked against measurements. A measured Sommerfeld coefficient is larger than the bare one, by the electrons' coupling to vibrations and spins.", "at_the_fermi_level_per_ev_and_atom": 0.91}, "run_times": ["r²SCAN ground state and Kubo–Greenwood sums in our DFT code (100 atoms): 379 s on 16 vCPUs (AMD EPYC)."]}